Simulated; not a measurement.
{"formula": "BaC2O4·2H2O", "space_group": "P2_1/c", "property": "electric field gradients and quadrupole couplings", "method": {"name": "r²SCAN+rVV10", "program": "dft", "known_error": "In our tests on 74 crystals, 83 quadrupole couplings of various elements lay typically 10% from the measured ones, and within 25% four times in five, though small ones can be far off."}, "notes": ["The gradients are for atoms at rest. Vzz is the tensor's principal value of largest size. A coupling is the size of eQVzz/h, for the isotope's tabulated quadrupole moment Q (Stone, IAEA, INDC(NDS)-0833, 2021). A site's number counts its element's sites in the structure's order.", "Our tests had no ²H. Where water or a CH₃, NH₃ or NH₄ group turns, a measured coupling is an average, and can be far smaller.", "The remaining notes are on the crystal's structure and ground state.", "The gap in r²SCAN+rVV10 is typically 20 to 30% too narrow, by our tests."], "caution": "Some of these results are doubtful; see the notes after them.", "structure": {"cell": {"a": 7.394, "b": 11.011, "c": 6.994, "beta": 105.9}, "sites": [["Ba", "4e", 0.1941, 0.0093, 0.2888], ["H", "4e", 0.2522, 0.2175, 0.9022], ["H", "4e", 0.3632, 0.5227, 0.2747], ["H", "4e", 0.4058, 0.1109, 0.7366], ["H", "4e", 0.4643, 0.242, 0.4653], ["C", "4e", 0.0378, 0.7469, 0.4894], ["C", "4e", 0.2086, 0.6994, 0.4206], ["O", "4e", 0.0125, 0.6412, 0.9954], ["O", "4e", 0.0615, 0.1652, 0.9622], ["O", "4e", 0.2296, 0.5862, 0.4241], ["O", "4e", 0.3107, 0.7237, 0.8687], ["O", "4e", 0.353, 0.2524, 0.8508], ["O", "4e", 0.4199, 0.028, 0.6902]], "relaxed_in": "r²SCAN+rVV10", "starting_structure": "a calculated one from the Materials Project"}, "values": {"sites": {"Ba": {"Vzz_1e21_V_per_m2": 4.65, "asymmetry": 0.61, "isotope": "137Ba", "quadrupole_coupling_size_MHz": 26.5, "highest_NQR_line_MHz": 14.1}, "H1": {"Vzz_1e21_V_per_m2": 3.03, "asymmetry": 0.1, "isotope": "2H", "quadrupole_coupling_size_MHz": 0.209, "highest_NQR_line_MHz": 0.162}, "H2": {"Vzz_1e21_V_per_m2": 3.25, "asymmetry": 0.12, "isotope": "2H", "quadrupole_coupling_size_MHz": 0.224, "highest_NQR_line_MHz": 0.175}, "H3": {"Vzz_1e21_V_per_m2": 3.34, "asymmetry": 0.12, "isotope": "2H", "quadrupole_coupling_size_MHz": 0.231, "highest_NQR_line_MHz": 0.18}, "H4": {"Vzz_1e21_V_per_m2": 3.48, "asymmetry": 0.08, "isotope": "2H", "quadrupole_coupling_size_MHz": 0.241, "highest_NQR_line_MHz": 0.185}, "C1": {"Vzz_1e21_V_per_m2": 3.87, "asymmetry": 0.3}, "C2": {"Vzz_1e21_V_per_m2": 3.83, "asymmetry": 0.22}, "O1": {"Vzz_1e21_V_per_m2": -13.0, "asymmetry": 0.41, "Vzz_axis": "at 90° to its shortest bond (to C)", "isotope": "17O", "quadrupole_coupling_size_MHz": 8.03, "highest_NQR_line_MHz": 2.34}, "O2": {"Vzz_1e21_V_per_m2": -12.3, "asymmetry": 0.54, "Vzz_axis": "at 89° to its shortest bond (to C)", "isotope": "17O", "quadrupole_coupling_size_MHz": 7.64, "highest_NQR_line_MHz": 2.18}, "O3": {"Vzz_1e21_V_per_m2": -13.0, "asymmetry": 0.39, "Vzz_axis": "at 89° to its shortest bond (to C)", "isotope": "17O", "quadrupole_coupling_size_MHz": 8.05, "highest_NQR_line_MHz": 2.35}, "O4": {"Vzz_1e21_V_per_m2": -13.5, "asymmetry": 0.39, "Vzz_axis": "at 90° to its shortest bond (to C)", "isotope": "17O", "quadrupole_coupling_size_MHz": 8.33, "highest_NQR_line_MHz": 2.43}, "O5": {"Vzz_1e21_V_per_m2": -11.3, "asymmetry": 0.97, "Vzz_axis": "at 90° to the line to its nearest atom, an H", "isotope": "17O", "quadrupole_coupling_size_MHz": 7.0, "highest_NQR_line_MHz": 1.86}, "O6": {"Vzz_1e21_V_per_m2": -12.6, "asymmetry": 0.83, "Vzz_axis": "at 90° to the line to its nearest atom, an H", "isotope": "17O", "quadrupole_coupling_size_MHz": 7.82, "highest_NQR_line_MHz": 2.13}}}, "ground_state": {"method": "r²SCAN+rVV10", "program": "dft", "energy_above_hull_meV_per_atom": 29, "magnetic_order": "none"}, "notes_on_the_results": {"notes": ["By Löwdin's projections, O1's p orbital along the axis of Vzz holds 1.80 electrons, and the two across it 1.50 each on average; O3's p orbital along the axis of Vzz holds 1.80 electrons, and the two across it 1.50 each on average; O4's p orbital along the axis of Vzz holds 1.82 electrons, and the two across it 1.50 each on average. These counts move charge from anions to cations, so they compare only between sites with like neighbours, and to about 0.03 electron. In our tests such counts followed large changes of a gradient, but not always those of about 10%.", "Where the asymmetry is near 1, Vzz's sign and axis say little."]}, "run_times": {"this_property": ["r²SCAN+rVV10 single point with electric field gradients (52 atoms, 90 k-points): 24 s on 16 vCPUs (AMD EPYC).", "r²SCAN+rVV10 single point (52 atoms, 90 k-points): 47 s on 16 vCPUs (AMD EPYC).", "Together these used 19 vCPU-minutes."]}}